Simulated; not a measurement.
{"formula": "C17H17N3O2", "space_group": "Pc", "property": "effective masses", "method": {"name": "r²SCAN+rVV10 without spin–orbit coupling or phonons, as the bare bands' conductivity masses, averaged over each edge's carriers at 300 K", "program": "The DFT code and BoltzTraP2 26.3.1"}, "notes": ["A carrier's mass is the harmonic mean over directions.", "The distance to the next band is the least at one k-point, among the states within 0.1 eV of the edge.", "Values are capped at 50 mₑ. A heavier mass is only rough, and the interpolation's noise can make it far too light.", "Coordinates of k are in the reciprocal axes of the conventional cell.", "The remaining notes are on the crystal's structure and ground state.", "In a crystal of molecules, the gap in r²SCAN+rVV10 was typically 35 to 45% narrower than by G₀W₀ in our tests."], "values": {"electron_mass_mₑ": 4.2, "electron_masses_by_direction_mₑ": {"along c": 1.6, "along b": 12, "normal to the bc plane": "over 50"}, "electron_density_of_states_mass_mₑ": 6.2, "effective_density_of_conduction_states_at_300_K_per_cm3": 3.9e+20, "conduction_bottom_at": "Γ", "distance_to_the_next_conduction_band_eV": 0.13, "hole_mass_mₑ": 7.5, "hole_masses_by_direction_mₑ": {"along b": 2.7, "at 11° from c": 44, "at 11° from the normal to the bc plane": "over 50"}, "hole_density_of_states_mass_mₑ": 10, "effective_density_of_valence_states_at_300_K_per_cm3": 8.3e+20, "valence_top_at": "zone-boundary point k = (0.5, 0, 0)", "distance_to_the_next_valence_band_eV": 0.0}, "structure": {"cell": {"a": 9.707, "b": 7.428, "c": 10.902, "beta": 117.21}, "sites": [["C", "2a", 0, 0.0357, 0], ["C", "2a", 0.0194, 0.0861, 0.6042], ["C", "2a", 0.1952, 0.3251, 0.2973], ["C", "2a", 0.2599, 0.2833, 0.4368], ["C", "2a", 0.2897, 0.3494, 0.2337], ["C", "2a", 0.3902, 0.2273, 0.9602], ["C", "2a", 0.4142, 0.227, 0.7415], ["C", "2a", 0.4206, 0.2665, 0.5146], ["C", "2a", 0.4496, 0.332, 0.3102], ["C", "2a", 0.4803, 0.196, 0.8824], ["C", "2a", 0.4978, 0.2219, 0.6643], ["C", "2a", 0.5145, 0.2917, 0.4495], ["C", "2a", 0.7765, 0.2477, 0.1828], ["C", "2a", 0.8607, 0.1943, 0.329], ["C", "2a", 0.8843, 0.3203, 0.435], ["C", "2a", 0.9198, 0.0194, 0.3644], ["C", "2a", 0.9615, 0.259, 0.5731], ["H", "2a", 0.0462, 0.1708, 0.0242], ["H", "2a", 0.0827, 0.0443, 0.7111], ["H", "2a", 0.0706, 0.339, 0.2384], ["H", "2a", 0.1842, 0.2619, 0.4838], ["H", "2a", 0.239, 0.3846, 0.1251], ["H", "2a", 0.2701, 0.2575, 0.8894], ["H", "2a", 0.2944, 0.2681, 0.6926], ["H", "2a", 0.3951, 0.1124, 0.0245], ["H", "2a", 0.4397, 0.3434, 0.0282], ["H", "2a", 0.5245, 0.3536, 0.2622], ["H", "2a", 0.6391, 0.2829, 0.5104], ["H", "2a", 0.6816, -0.0104, 0.1288], ["H", "2a", 0.6914, 0.1279, 0.9007], ["H", "2a", 0.781, 0.462, 0.8115], ["H", "2a", 0.8134, 0.4438, 0.9813], ["H", "2a", 0.9025, 0.0748, 0.7831], ["H", "2a", 0.9758, 0.3531, 0.6543], ["O", "2a", 0.6405, 0.1827, 0.7192], ["O", "2a", 0.7767, 0.4033, 0.142], ["N", "2a", 0.6281, 0.1426, 0.9537], ["N", "2a", 0.6974, 0.1128, 0.0937], ["N", "2a", 0.8371, 0.4946, 0.41]], "relaxed_in": "r²SCAN+rVV10", "starting_structure": "a measured one from the Crystallography Open Database"}, "ground_state": {"method": "r²SCAN+rVV10", "program": "dft", "energy_above_hull_meV_per_atom": 187, "magnetic_order": "none"}, "notes_on_the_results": {"notes": ["Electrons, whose edge lies at Γ: 1.58 mₑ along c, 12.5 along b and 230 normal to the bc plane, with a harmonic mean of 4.19. Their density-of-states mass, with all bands and valleys, is 6.21 mₑ. At the edge's own wavevector, the next band lies 0.30 eV higher. Among the states within 0.1 eV of the edge, that vertical distance falls to about 0.13 eV.", "The valence band comes within 0.02 eV of its top at Γ too.", "Holes, whose edge lies at the zone-boundary point k = (0.5, 0, 0): 2.70 mₑ along b, 44.5 at 11° from c and 140 at 11° from the normal to the bc plane, with a harmonic mean of 7.50. Their band comes within 0.02 eV of that edge at Γ, where the gap counts as direct. Their density-of-states mass, with all bands and valleys, is 10.3 mₑ. At the edge's own wavevector, the next band lies 0.02 eV lower. Among the states within 0.1 eV of the edge, that vertical distance falls to zero.", "The remaining notes are on the crystal's structure and ground state.", "Its volume ends 5% smaller than in the measured structure from which it began. The calculation leaves out thermal and zero-point expansion."], "on_the_method": {"known_error": "We have no test on crystals of molecules or on bands as narrow as its electrons' and holes', whose masses depend strongly on the functional, and whose real carriers often hop as small polarons."}}, "run_times": {"this_property": ["r²SCAN+rVV10 single point with band energies, 7 runs (78 atoms, 16 k-points): from 17 s (bands at 1 k-point) to 4.3 min (bands at 320 k-points) on 16 vCPUs, summing to 12 min.", "BoltzTraP2, band interpolation and Boltzmann transport (78 atoms, 6 bands, 476 irreducible k-points): 9 s on 4 vCPUs (AMD EPYC).", "Together these used 3.3 vCPU-hours."]}}